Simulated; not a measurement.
{"formula": "C16H14K2N6O5", "space_group": "C2", "property": "electric field gradients and quadrupole couplings", "method": {"name": "r²SCAN+rVV10", "program": "dft", "known_error": "In our tests on 74 crystals, 83 quadrupole couplings of various elements lay typically 10% from the measured ones, and within 25% four times in five, though small ones can be far off."}, "notes": ["The gradients are for atoms at rest. Vzz is the tensor's principal value of largest size. A coupling is the size of eQVzz/h, for the isotope's tabulated quadrupole moment Q (Stone, IAEA, INDC(NDS)-0833, 2021). A site's number counts its element's sites in the structure's order.", "Our tests had no ²H, and no ¹⁴N in a molecule. Where water or a CH₃, NH₃ or NH₄ group turns, a measured coupling is an average, and can be far smaller.", "The remaining notes are on the crystal's structure and ground state.", "The gap in r²SCAN+rVV10 is typically 20 to 30% too narrow, by our tests."], "caution": "Some of these results are doubtful; see the notes after them.", "values": {"sites": {"K": {"Vzz_1e21_V_per_m2": 1.9, "asymmetry": 0.84, "isotope": "39K", "quadrupole_coupling_size_MHz": 2.77, "highest_NQR_line_MHz": 1.54}, "C1": {"Vzz_1e21_V_per_m2": 2.57, "asymmetry": 0.26}, "C2": {"Vzz_1e21_V_per_m2": -1.93, "asymmetry": 0.61}, "C3": {"Vzz_1e21_V_per_m2": 2.52, "asymmetry": 0.13}, "C4": {"Vzz_1e21_V_per_m2": -2.6, "asymmetry": 0.16}, "C5": {"Vzz_1e21_V_per_m2": 3.76, "asymmetry": 0.1}, "C6": {"Vzz_1e21_V_per_m2": 3.62, "asymmetry": 0.19}, "C7": {"Vzz_1e21_V_per_m2": 2.85, "asymmetry": 0.08}, "C8": {"Vzz_1e21_V_per_m2": 2.38, "asymmetry": 0.43}, "O1": {"Vzz_1e21_V_per_m2": -12.9, "asymmetry": 0.86, "isotope": "17O", "quadrupole_coupling_size_MHz": 8.01, "highest_NQR_line_MHz": 2.17}, "O2": {"Vzz_1e21_V_per_m2": -13.0, "asymmetry": 0.49, "isotope": "17O", "quadrupole_coupling_size_MHz": 8.04, "highest_NQR_line_MHz": 2.31}, "O3": {"Vzz_1e21_V_per_m2": -12.8, "asymmetry": 0.51, "isotope": "17O", "quadrupole_coupling_size_MHz": 7.94, "highest_NQR_line_MHz": 2.28}, "N1": {"Vzz_1e21_V_per_m2": -9.38, "asymmetry": 0.58, "Vzz_axis": "at 47° to its shortest bond (to N)", "isotope": "14N", "quadrupole_coupling_size_MHz": 4.64, "highest_NQR_line_MHz": 4.15}, "N2": {"Vzz_1e21_V_per_m2": -8.71, "asymmetry": 0.34, "Vzz_axis": "at 65° to its shortest bond (to N)", "isotope": "14N", "quadrupole_coupling_size_MHz": 4.31, "highest_NQR_line_MHz": 3.6}, "N3": {"Vzz_1e21_V_per_m2": -6.56, "asymmetry": 0.47, "Vzz_axis": "at 88° to its shortest bond (to N)", "isotope": "14N", "quadrupole_coupling_size_MHz": 3.24, "highest_NQR_line_MHz": 2.81}, "H1": {"Vzz_1e21_V_per_m2": 3.39, "asymmetry": 0.13, "isotope": "2H", "quadrupole_coupling_size_MHz": 0.235, "highest_NQR_line_MHz": 0.184}, "H2": {"Vzz_1e21_V_per_m2": 2.9, "asymmetry": 0.06, "isotope": "2H", "quadrupole_coupling_size_MHz": 0.201, "highest_NQR_line_MHz": 0.153}, "H3": {"Vzz_1e21_V_per_m2": 2.9, "asymmetry": 0.07, "isotope": "2H", "quadrupole_coupling_size_MHz": 0.2, "highest_NQR_line_MHz": 0.154}, "H4": {"Vzz_1e21_V_per_m2": 2.64, "asymmetry": 0.09, "isotope": "2H", "quadrupole_coupling_size_MHz": 0.183, "highest_NQR_line_MHz": 0.141}, "H5": {"Vzz_1e21_V_per_m2": 2.75, "asymmetry": 0.08, "isotope": "2H", "quadrupole_coupling_size_MHz": 0.19, "highest_NQR_line_MHz": 0.147}, "H6": {"Vzz_1e21_V_per_m2": 2.72, "asymmetry": 0.1, "isotope": "2H", "quadrupole_coupling_size_MHz": 0.188, "highest_NQR_line_MHz": 0.145}, "H7": {"Vzz_1e21_V_per_m2": 2.86, "asymmetry": 0.07, "isotope": "2H", "quadrupole_coupling_size_MHz": 0.197, "highest_NQR_line_MHz": 0.151}}}, "structure": {"cell": {"a": 11.877, "b": 4.532, "c": 17.212, "beta": 106.69}, "sites": [["K", "4c", 0.1185, -0.0122, 0.9302], ["C", "4c", 0.0072, 0.7116, 0.3872], ["C", "4c", 0.0297, 0.8861, 0.3263], ["C", "4c", 0.0978, 0.5344, 0.4312], ["C", "4c", 0.1403, 0.8798, 0.312], ["C", "4c", 0.1925, 0.9543, 0.1283], ["C", "4c", 0.212, 0.1414, 0.2056], ["C", "4c", 0.2085, 0.5306, 0.4161], ["C", "4c", 0.2326, 0.7027, 0.3564], ["O", "2a", 0, 0.3696, 0], ["O", "4c", 0.1082, 0.7758, 0.1118], ["O", "4c", 0.2365, 0.5003, 0.9119], ["N", "4c", 0.021, 0.1909, 0.228], ["N", "4c", 0.0404, 0.0805, 0.7274], ["N", "4c", 0.1301, 0.0757, 0.2508], ["H", "4c", 0.0485, 0.5034, 0.0409], ["H", "4c", 0.0779, 0.7132, 0.6014], ["H", "4c", 0.0848, 0.3916, 0.4784], ["H", "4c", 0.2024, 0.374, 0.1886], ["H", "4c", 0.1835, 0.1964, 0.6567], ["H", "4c", 0.1987, 0.6042, 0.7557], ["H", "4c", 0.2239, 0.8877, 0.547]], "relaxed_in": "r²SCAN+rVV10", "starting_structure": "a measured one from the Crystallography Open Database"}, "ground_state": {"method": "r²SCAN+rVV10", "program": "dft", "energy_above_hull_meV_per_atom": 212, "magnetic_order": "none"}, "notes_on_the_results": {"notes": ["By Löwdin's projections, N1's p orbital along the axis of Vzz holds 1.47 electrons, and the two across it 1.06 each on average; N2's p orbital along the axis of Vzz holds 1.54 electrons, and the two across it 1.11 each on average; N3's p orbital along the axis of Vzz holds 1.46 electrons, and the two across it 1.14 each on average. These counts move charge from anions to cations, so they compare only between sites with like neighbours, and to about 0.03 electron. In our tests such counts followed large changes of a gradient, but not always those of about 10%.", "Where the asymmetry is near 1, Vzz's sign and axis say little.", "The remaining notes are on the crystal's structure and ground state.", "Its volume ends 7% smaller than in the measured structure from which it began. The calculation leaves out thermal and zero-point expansion."]}, "run_times": {"this_property": ["r²SCAN+rVV10 single point with electric field gradients (43 atoms, 120 k-points): 24 s on 16 vCPUs (AMD EPYC).", "r²SCAN+rVV10 single point (43 atoms, 120 k-points): 40 s on 16 vCPUs (AMD EPYC).", "Together these used 17 vCPU-minutes."]}}